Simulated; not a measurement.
{"formula": "Gd3GaO6", "space_group": "Cmc2_1", "property": "orbital make-up of the electronic states", "method": {"name": "r²SCAN, with Löwdin's projections of the states", "program": "our DFT code", "known_error": "In our tests on 61 crystals, our DFT code and VASP agreed within 0.05 eV on a centre and 1 point on a share nine times in ten, but another choice of orbitals often changes a share by 10 to 60% of itself, and typically moves a centre by 0.1 eV, or by 0.3 for an early metal's d and 0.7 for a metal's p."}, "notes": ["Our DFT code projects the states on free atoms' orbitals, made orthogonal by Löwdin's method, and our own script averages over energy, so counts and shares are approximate.", "A shell's centre is the mean energy of the middle 80% of its filled states, over all its element's atoms, and its marks are the means around their 10% and 90% points. Its count includes its share of the bonds, so a formally empty shell has one too.", "What a shell has below the lowest energy that is counted, as in the 2s bands of N, O and F, is left out, so its count can be short.", "r²SCAN puts Gd's filled 4f states about 3 eV too high, and its empty ones too low.", "Energies are from the valence-band top, and states are counted down to −12 eV, or −17 for Ga 4s. A shell may have gaps between its marks, so its centre is a mean and needn't be a level. Weight in a distant band can pull a mark far out, and the centre too.", "The shares of the highest filled and the lowest empty state are means over any states that are degenerate with them. Those within 0.3 eV can differ, since a flatter band nearby can outweigh that state.", "The d shell of Gd is wide enough to take in part of the neighbours' states, so its weight in the filled states can be too high.", "These states are calculated without spin–orbit coupling, which would split Gd 4f.", "The remaining notes are on the crystal's structure and ground state.", "The gap in r²SCAN is typically 20 to 30% too narrow, by our tests.", "r²SCAN can choose the wrong magnetic order, or give one to a crystal that really has none."], "caution": "Some of these results are doubtful; see the notes after them.", "values": {"filled_shells": {"Gd 5d": {"electrons_per_atom": 1.2, "centre_eV": -2.3, "lower_mark_eV": -3.7, "upper_mark_eV": -0.9}, "Gd 4f": {"electrons_per_atom": 7.1, "centre_eV": -2.08, "lower_mark_eV": -2.5, "upper_mark_eV": -1.3}, "Ga 4s": {"electrons_per_atom": 0.5, "centre_eV": -5.18, "lower_mark_eV": -10.3, "upper_mark_eV": -3.9}, "Ga 4p": {"electrons_per_atom": 0.8, "centre_eV": -3.04, "lower_mark_eV": -3.7, "upper_mark_eV": -1.6}, "O 2p": {"electrons_per_atom": 4.9, "centre_eV": -1.79, "lower_mark_eV": -3.6, "upper_mark_eV": -0.5}}, "shares_within_0.3_eV_of_the_valence_band_top_percent": {"O 2p": 82, "Gd 4f": 12, "Gd 5d": 3, "the rest": 3}, "shares_within_0.3_eV_of_the_conduction_band_bottom_percent": {"Gd 4f": 23, "O 2p": 10, "Ga 4s": 10, "Gd 5d": 9, "Ga 4p": 2, "the rest": 46}, "shares_of_the_highest_filled_state_percent": {"O 2p": 85, "Gd 4f": 10, "Gd 5d": 2, "the rest": 2}, "shares_of_the_lowest_empty_state_percent": {"Gd 4f": 13, "Ga 4s": 12, "O 2p": 9, "Gd 5d": 5, "Ga 4p": 2, "the rest": 61}}, "structure": {"cell": {"a": 8.984, "b": 11.264, "c": 5.477}, "sites": [["Gd", "4a", 0, 0.1032, 0], ["Gd", "8b", 0.193, 0.3944, 0.0452], ["Ga", "4a", 0, 0.3074, 0.5777], ["O", "4a", 0, 0.2846, 0.2456], ["O", "4a", 0, 0.4594, 0.7142], ["O", "8b", 0.1563, 0.2375, 0.7508], ["O", "8b", 0.16, 0.0152, 0.2741]], "relaxed_in": "r²SCAN", "starting_structure": "a measured one from the Crystallography Open Database"}, "ground_state": {"method": "r²SCAN", "program": "our DFT code", "energy_above_hull_meV_per_atom": 0, "magnetic_order": "antiferromagnetic", "kind_of_order_is_decided_in_this_method": false}, "notes_on_the_results": {"notes": ["The rest of the states lies in shells that aren't named, such as most elements' outer s, or in no orbital, as between the atoms. At the conduction-band bottom it is so large that the named shells are a poor description. Most metals' empty p shells aren't projected on, so their neighbours' counts and shares take in part of that weight.", "The remaining notes are on the crystal's structure and ground state.", "The magnetic order is undecided, since the lowest states are too close to rank with confidence."]}, "run_times": {"this_property": ["Our DFT code, r²SCAN single point with density of states (20 atoms, 80 k-points, 640-point k-mesh for the density of states, spin-polarised): 2.6 min on 16 vCPUs (AMD EPYC)."]}}